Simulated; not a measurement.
{"formula": "BiIn2CrO6", "space_group": "R3", "property": "band gap", "method": {"name": "HSE06, without phonons or spin–orbit coupling, but for the values that name the coupling", "program": "dft", "known_error": "In our tests on 44 magnetic insulators of 3d metals, HSE06 missed the measured gap, mostly an edge of absorption, by 0.7 eV on average, and was usually too wide."}, "notes": ["Whether the gap is direct is judged in the zone of the magnetic cell, which is twice as large as the crystal's primitive cell and folds its bands.", "Excitations within a partly filled d shell can absorb light far below this gap.", "That is with the moments along c, and is only an estimate, since a magnet's band edges may be other states in the two methods.", "The remaining notes are on the crystal's structure and ground state.", "r²SCAN+U can choose the wrong magnetic order, or give one to a crystal that really has none."], "structure": {"cell": {"a": 5.516, "c": 14.617}, "sites": [["Bi", "3a", 0, 0, 0], ["In", "3a", 0, 0, 0.2158], ["In", "3a", 0, 0, 0.7292], ["Cr", "3a", 0, 0, 0.521], ["O", "9b", 0.0059, 0.6487, 0.7874], ["O", "9b", 0.0732, 0.3792, 0.278]], "relaxed_in": "r²SCAN+U (U = 1 eV on Cr)", "starting_structure": "a calculated one from the Alexandria database"}, "values": {"band_gap_eV": 3.5, "gap_type": "direct", "least_direct_gap_eV": 3.5, "band_gap_with_spin_orbit_eV": 3.23, "sizes_of_the_largest_moments_within_atomic_spheres_μB": {"Cr": 2.5}}, "ground_state": {"method": "r²SCAN+U", "program": "dft", "energy_above_hull_meV_per_atom": 98, "band_gap_eV": 2.61, "band_gap_with_spin_orbit_eV": 2.33, "magnetic_order": "antiferromagnetic"}, "notes_on_the_results": {"notes": ["The gap with spin–orbit coupling is HSE06's, less the 0.27 eV that the coupling takes from the gap in r²SCAN+U on this structure."]}, "run_times": {"this_property": ["HSE06 single point with band energies (20 atoms, 32 k-points, bands at 1 k-point, spin-polarised): 38 s on 16 vCPUs (AMD EPYC)."]}}